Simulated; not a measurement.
{"formula": "Sc4PdPt2Au", "space_group": "R-3m", "property": "electric field gradients and quadrupole couplings", "method": {"name": "r²SCAN", "program": "dft", "known_error": "In our tests on 74 crystals, 83 quadrupole couplings of various elements lay typically 10% from the measured ones, and within 25% four times in five, though small ones can be far off."}, "notes": ["Spin–orbit coupling is left out, which can move the gradients at and beside Pt and Au. In our tests it moved some heavy elements' by next to nothing, and Bi's in Bi₂Se₃ by over half."], "caution": "Some of these results are doubtful; see the notes after them.", "structure": {"cell": {"a": 4.676, "c": 23.009}, "sites": [["Sc", "6c", 0, 0, 0.1235], ["Sc", "6c", 0, 0, 0.3741], ["Pd", "3a", 0, 0, 0], ["Pt", "6c", 0, 0, 0.2529], ["Au", "3b", 0, 0, 0.5]], "relaxed_in": "r²SCAN", "starting_structure": "a calculated one from the Alexandria database"}, "values": {"sites": null}, "ground_state": {"method": "r²SCAN", "program": "dft", "energy_above_hull_meV_per_atom": 8, "magnetic_order": "none"}, "notes_on_the_results": {"notes": ["The gradients are for atoms at rest. Vzz is the tensor's principal value of largest size, in 10²¹ V/m², and η its asymmetry. C_Q is the size of eQVzz/h, for ¹⁹⁷Au, which has spin 3/2 and Q = +547 mb (Stone, IAEA, INDC(NDS)-0833, 2021). A site's number counts its element's sites in the structure's order. None is given as a value, since a gradient at Au didn't settle.", "The gradient at Au didn't settle, since its Vzz of about +0.07 changes by 0.05 on a coarser mesh of k-points.", "Vzz at other sites: Sc1 +0.11, Sc2 −0.03, Pd +0.18, Pt +0.26.", "At another element's site that isn't called unsure, a coarser mesh of k-points may change the gradient by up to a quarter, or by 0.04 × 10²¹ V/m² where it is small."]}, "run_times": {"this_property": ["r²SCAN single point with electric field gradients (8 atoms, 2,916 k-points, 800 eV cutoff): 35 s on 16 vCPUs (AMD EPYC).", "r²SCAN single point with electric field gradients (8 atoms, 1,372 k-points, 800 eV cutoff): 55 s on 4 vCPUs (AMD EPYC).", "Together these used 13 vCPU-minutes."]}}